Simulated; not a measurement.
{"formula": "Ba2Al2Ge2P", "space_group": "C2/m", "property": "relaxed structure and formation energy", "method": {"name": "r²SCAN", "program": "dft", "known_error": "On alloys and other crystals with few anions or none in our tests, it missed measured formation enthalpies by 0.05 eV per atom and volumes by 1.5% on average. Its competing phases and elements may have used any of our builds. Put on one zero, their energies agreed within 0.13 meV per atom in nine of ten, but about one magnetic run in fifty ended in another state."}, "notes": ["A learned potential took the relaxation's first steps, and DFT finished it. No distortion of lower symmetry was looked for, except any that an order of spins or orbitals brings, so the crystal may be unstable against one.", "The hull is built from a list of measured and predicted phases of these elements, in the same method. Most of those were relaxed by a learned potential and then loosely by DFT, which in a few left the potential's cell as it was.", "The states at the Fermi level are averaged over about 0.1 eV.", "Our list of phases has no other structure of this formula, so none was compared."], "structure": {"cell": {"a": 13.088, "b": 4.285, "c": 8.112, "beta": 124.24}, "sites": [["Ba", "4i", 0.4405, 0, 0.6772], ["Al", "4i", 0.2012, 0, 0.0695], ["Ge", "4i", 0.1837, 0, 0.7312], ["P", "2a", 0, 0, 0]], "relaxed_in": "r²SCAN", "before_relaxation": {"source": "a calculated one from the Alexandria database", "space_group": "C2/m", "cell": {"a": 13.239, "b": 4.266, "c": 8.211, "beta": 124.01}, "sites": [["Ba", "4i", 0.4406, 0, 0.6803], ["Al", "4i", 0.199, 0, 0.0647], ["Ge", "4i", 0.1821, 0, 0.7288], ["P", "2a", 0, 0, 0]]}}, "values": {"formation_energy_eV_per_atom": -0.666, "energy_above_hull_meV_per_atom": 88, "cohesive_energy_eV_per_atom": 3.87, "band_gap_eV": 0.0, "states_at_fermi_level_per_eV_per_atom": 0.55, "unenhanced_sommerfeld_coefficient_mJ_per_K2_per_mol_of_atoms": 1.3, "density_g_per_cm3": 4.46, "volume_Å3_per_atom": 26.86, "magnetic_order": "none", "dimensions_of_bonding": 3, "is_polar": false, "nearest_neighbours_Å": {"Al–P": 2.36, "Al–Ge": 2.59, "Ba–P": 3.12}, "neighbours": {"Ba": "2 P at 3.12 Å (87° apart) and 5 Ge (2 at 3.49, 1 at 3.63 and 2 at 3.65 Å)", "Al": "1 P at 2.36 Å, 3 Ge (2 at 2.59 and 1 at 2.62 Å) and 2 Al at 3.02 Å", "Ge": "3 Al (2 at 2.59 and 1 at 2.62 Å) and 5 Ba (2 at 3.49, 1 at 3.63 and 2 at 3.65 Å)", "P": "2 Al at 2.36 Å (180° apart) and 4 Ba at 3.12 Å [PAl₂Ba₄ octahedron, angles 85 to 95°]"}, "shortest_distances_of_other_pairs_Å": {"Ba–Al": 3.76, "Ba–Ba": 3.97}, "lowest_mixture_of_other_formulas": [{"formula": "BaAl2Ge2", "space_group": "Pnma", "share_of_atoms": 0.595, "formation_energy_eV_per_atom": -0.495, "structure_is_from": "the Materials Project"}, {"formula": "Ba3AlP3", "space_group": "Cmce", "share_of_atoms": 0.333, "formation_energy_eV_per_atom": -1.243, "structure_is_from": "the Materials Project"}, {"formula": "BaGe2", "space_group": "Pnma", "share_of_atoms": 0.071, "formation_energy_eV_per_atom": -0.631, "structure_is_from": "the Materials Project"}], "energy_above_that_mixture_meV_per_atom": 88}, "notes_on_the_results": {"notes": ["The formation energy is relative to bcc Ba, fcc Al, diamond Ge and black P (measured enthalpies usually start from red P or else from white P, which lies higher).", "No lower state came from starting with parallel or opposed spins."]}, "run_times": {"relaxation_and_ground_state": ["The learned potential PET-MAD, first guess at the structure, which DFT may not use (7 atoms): 12 s on 4 vCPUs (AMD EPYC).", "r²SCAN single point, 9 runs (7 atoms): from 7 s (240 k-points, light settings) to 26 s (192 k-points, spin-polarised, light settings) on 4 vCPUs, summing to 2.0 min.", "r²SCAN single point, 5 runs: from 6 s (7 atoms, 480 k-points) to 12 s (14 atoms, 120 k-points, spin-polarised, light settings) on 16 vCPUs, summing to 49 s.", "r²SCAN relaxation (7 atoms, 225 k-points, 7 steps): 7 s on 16 vCPUs (AMD EPYC).", "r²SCAN single point with band energies (7 atoms, 240 k-points, bands at 314 k-points): 9 s on 16 vCPUs (AMD EPYC).", "Together these used 26 vCPU-minutes."]}}